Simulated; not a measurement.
{"formula": "BaPd2In", "space_group": "Pmmn", "property": "optical response and colour of a metal", "method": {"name": "r²SCAN", "program": "dft", "known_error": "In our tests on 21 metals, its reflectance near 633 nm missed the measured one by 4 percentage points in the median, but by 19 to 28 in copper, TiN and AuAl₂, and in an earlier test by 38 in VN."}, "notes": ["The spectrum is that of independent particles, without local fields or spin–orbit coupling. The free electrons' damping isn't calculated, but taken as 0.1 eV. The transitions between bands are smeared by 0.1 eV, and their lifetimes, which would smooth peaks and dips, are left out.", "A reflectance is a flat surface's at normal incidence, and the colour is that of its mirror reflection in daylight. They and ε are means over polarisations. The film is free-standing and has that mean ε, and the sunlight is AM1.5G. The sphere is far smaller than the wavelength, and a value for a range is a mean over photon energy.", "The lowest plasmon is taken as the first energy at which ε₁ rises through zero with an ε₂ under 2, or under 5 if that zero is sharp. The strongest peak of energy loss can lie far higher. Over 8 eV ε₁ often grazes zero, so the plasmon can be many eV wide, and another zero could have counted. Its energy hasn't been tested against measurement."], "structure": {"origin_choice": 2, "cell": {"a": 4.639, "b": 7.288, "c": 6.129}, "sites": [["Ba", "2a", 0.25, 0.25, 0.1472], ["Pd", "4e", 0.25, 0.0561, 0.6216], ["In", "2b", 0.25, 0.75, 0.3587]], "relaxed_in": "r²SCAN", "starting_structure": "a calculated one from the Open Quantum Materials Database"}, "values": {"unscreened_plasma_energy_of_free_electrons_eV": 4.28, "least_unscreened_plasma_energy_over_polarisations_eV": 2.14, "polarisation_of_plasmon_and_onset": "along a", "lowest_plasmon_eV": 20.4, "interband_onset_eV": null, "reflectance_percent": {"450 nm": 42, "550 nm": 53, "633 nm": 60, "650 nm": 62}, "permittivity_at_633_nm": {"ε1": -5.7, "ε2": 10}, "interband_ε2": {"0.5 eV": 51, "0.75 eV": 40, "1 eV": 18, "1.25 eV": 14, "1.5 eV": 18, "2 eV": 9.5, "3 eV": 7.1, "5 eV": 4.0}, "plasmonic_quality_−ε1/ε2_at_633_nm": 0.57, "colour_CIELAB": {"L*": 78, "a*": 1, "b*": 11, "C*": 12}, "sunlight_absorbed_by_an_opaque_piece_percent": 41, "daylight_through_a_10_nm_film_percent": 43, "width_of_hyperbolic_range_eV": 0.54, "absorption_of_a_small_sphere_in_water_um2_per_um3": {"400 to 700 nm": 29, "700 to 1350 nm": 4.7}, "mean_interband_ε2_from_800_to_2500_nm": 27}, "ground_state": {"method": "r²SCAN", "program": "dft", "energy_above_hull_meV_per_atom": 0, "magnetic_order": "none"}, "notes_on_the_results": {"notes": ["The free electrons' plasma energy is 4.28 eV (5.7 along a, 4.2 along b and 2.1 along c). The plasmon is given for light polarised along a, where the crystal conducts best. That polarisation's ε₁ first rises through zero at 5.93 eV, but with an ε₂ of 2.1 that is too damped to count as a plasmon. With such a loss a zero counts only if its width is under a fifth of its energy, and this one's width is 2.46 eV. The lowest zero that is sharp, or has little loss, is the plasmon at 20.40 eV.", "Up to 8 eV, the mean ε₂ of the transitions between bands has local peaks of 57 at 0.6 eV, 19 at 1.6 eV and 3.2 at 7.3 eV. For light polarised along a, the ε₂ of the transitions between bands is already over 1 at 0.3 eV, the lowest energy that is looked at, so no onset is given. A clear window, in which it stays under 1 just above the plasmon, is looked for only where the plasmon lies under 5 eV.", "At 633 nm, by axis, ε is −9.1 + 6.8i along a, −9.7 + 11i along b and 1.6 + 13i along c. Depending on the polarisation, it reflects 70% along a, 67% along b and 44% along c, a contrast of 27 points by the unrounded values.", "The absorption of a small sphere of it in water has no strong, clear peak between 0.5 and 5 eV, but rises to 103 μm² per μm³ by 5 eV. The sphere's plasmon needs ε₁ near −3.5 and a small ε₂.", "From 0.82 eV to 1.36 eV the crystal is hyperbolic: ε₁ is negative for one polarisation and positive for another, and in both larger in size than ε₂. The loss matters least at 1.00 eV, where ε is −52 + 25i along a, −21 + 23i along b and 13 + 9.3i along c. Its lower end is set by the positive ε₁, and just beyond it ε is 8.6 + 8.9i along c. Its upper end is set by the positive ε₁, and just beyond it ε is 16 + 16i along c."]}, "run_times": {"this_property": ["r²SCAN single point with independent-particle optics (8 atoms, 280 k-points, 140-point k-mesh for the optics, 148 bands, k·p interpolation between the k-points): 69 s on 4 vCPUs (AMD EPYC)."]}}